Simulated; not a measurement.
{"formula": "GdWO4I", "space_group": "C2/m", "property": "effective masses", "method": {"name": "r²SCAN without spin–orbit coupling or phonons, as the bare bands' conductivity masses, averaged over each edge's carriers at 300 K", "program": "The DFT code and BoltzTraP2 26.3.1"}, "notes": ["A carrier's mass is the harmonic mean over directions.", "The distance to the next band is the least at one k-point, among the states within 0.1 eV of the edge.", "A density-of-states mass is that of one band with both spins which would hold as many carriers.", "Spin–orbit coupling on its heavy atoms can change the masses markedly.", "The moments are held in their order, which a real crystal may have lost at 300 K. Another order, even of nearly the same energy, can halve or double a heavy mass.", "Values are capped at 50 mₑ. A heavier mass is only rough, and the interpolation's noise can make it far too light.", "Coordinates of k are in the reciprocal axes of the conventional cell.", "The remaining notes are on the crystal's structure and ground state.", "The gap in r²SCAN is typically 20 to 30% too narrow, by our tests.", "r²SCAN can choose the wrong magnetic order, or give one to a crystal that really has none."], "caution": "Some of these results are doubtful; see the notes after them.", "values": {"electron_mass_mₑ": 4.6, "electron_masses_by_direction_mₑ": {"at 10° from a": 3.5, "along b": 3.8, "at 10° from the normal to the ab plane": 10}, "electron_density_of_states_mass_mₑ": 4.4, "effective_density_of_conduction_states_at_300_K_per_cm3": 2.3e+20, "conduction_bottom_at": "zone-boundary point k = (0, 0, 0.5)", "distance_to_the_next_conduction_band_of_its_spin_eV": 0.08, "distance_to_the_conduction_bottom_of_the_other_spin_eV": 0.01, "hole_mass_mₑ": 0.7, "hole_masses_by_direction_mₑ": {"along c": 0.23, "normal to the bc plane": 25, "along b": "over 50"}, "hole_density_of_states_mass_mₑ": 4.4, "effective_density_of_valence_states_at_300_K_per_cm3": 2.3e+20, "valence_top_at": "zone-boundary point k = (1, 0, 0)", "distance_to_the_next_valence_band_of_its_spin_eV": 0.99, "distance_to_the_valence_top_of_the_other_spin_eV": 0.02}, "structure": {"cell": {"a": 10.924, "b": 7.254, "c": 7.127, "beta": 106.24}, "sites": [["Gd", "4i", 0.2452, 0, 0.1374], ["W", "4i", 0.3665, 0, 0.7386], ["O", "4i", 0.3058, 0, 0.481], ["O", "4i", 0.4648, 0, 0.1968], ["O", "8j", 0.1915, 0.31, 0.1492], ["I", "4i", 0.0196, 0, 0.7528]], "relaxed_in": "r²SCAN", "starting_structure": "a calculated one from the Open Quantum Materials Database"}, "ground_state": {"method": "r²SCAN", "program": "dft", "energy_above_hull_meV_per_atom": 25, "magnetic_order": "ferromagnetic", "kind_of_order_is_decided_in_this_method": false}, "notes_on_the_results": {"notes": ["Holes, whose edge lies at the zone-boundary point k = (1, 0, 0): 0.23 mₑ along c, 25.2 normal to the bc plane and 240 along b, with a harmonic mean of 0.70. Their density-of-states mass, that of one band with both spins which would hold as many carriers as all their valleys do, is 4.38 mₑ. At the edge's own wavevector, the next band of its spin lies 1.20 eV lower. Among the states within 0.1 eV of the edge, that vertical distance falls to about 0.99 eV. The other spin's edge lies about 0.02 eV lower.", "The remaining notes are on the crystal's structure and ground state.", "The magnetic order is undecided, since the lowest states are too close to rank with confidence.", "The gap depends on the order: in r²SCAN and on the same k-points, another state, with opposed spins and no net moment, has a gap that is 0.07 eV wider."], "on_the_method": {"known_error": "We have no test on magnets or on bands as narrow as its electrons', whose masses depend strongly on the functional, and whose real carriers often hop as small polarons."}}, "run_times": {"this_property": ["r²SCAN single point with band energies, 7 runs (14 atoms, 144 k-points, spin-polarised): from 24 s (bands at 160 k-points) to 72 s (bands at 320 k-points) on 16 vCPUs, summing to 5.2 min.", "BoltzTraP2, band interpolation and Boltzmann transport (14 atoms, 18 bands, 726 irreducible k-points): 45 s on 4 vCPUs (AMD EPYC).", "Together these used 87 vCPU-minutes."]}}